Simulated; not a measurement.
{"formula": "LaRh6SiAs3", "space_group": "P-6m2", "property": "electric field gradients and quadrupole couplings", "method": {"name": "r²SCAN", "program": "dft", "known_error": "In our tests on 74 crystals, 83 quadrupole couplings of various elements lay typically 10% from the measured ones, and within 25% four times in five, though small ones can be far off."}, "notes": ["The gradients are for atoms at rest. Vzz is the tensor's principal value of largest size. A coupling is the size of eQVzz/h, for the isotope's tabulated quadrupole moment Q (Stone, IAEA, INDC(NDS)-0833, 2021). A site's number counts its element's sites in the structure's order."], "caution": "Some of these results are doubtful; see the notes after them.", "values": {"sites": {"La": {"Vzz_1e21_V_per_m2": -3.38, "asymmetry": 0.0, "isotope": "139La", "quadrupole_coupling_size_MHz": 16.8, "highest_NQR_line_MHz": 3.61}, "Rh1": {"Vzz_1e21_V_per_m2": -3.32, "asymmetry": 0.19}, "Rh2": {"Vzz_1e21_V_per_m2": 1.13, "asymmetry": 0.52}, "Si": {"Vzz_1e21_V_per_m2": -0.19, "asymmetry": 0.0}, "As": {"Vzz_1e21_V_per_m2": 5.01, "asymmetry": 0.42, "Vzz_axis": "at right angles to c", "isotope": "75As", "quadrupole_coupling_size_MHz": 37.7, "highest_NQR_line_MHz": 19.4}}}, "structure": {"cell": {"a": 7.165, "c": 3.853}, "sites": [["La", "1a", 0, 0, 0], ["Rh", "3j", 0.5313, 0.4687, 0], ["Rh", "3k", 0.2036, 0.7964, 0.5], ["Si", "1c", "1/3", "2/3", 0], ["As", "3k", 0.8069, 0.1931, 0.5]], "relaxed_in": "r²SCAN", "starting_structure": "a calculated one from the Open Quantum Materials Database"}, "ground_state": {"method": "r²SCAN", "program": "dft", "energy_above_hull_meV_per_atom": 0, "magnetic_order": "none"}, "notes_on_the_results": {"notes": ["By Löwdin's projections, As's p orbital along the axis of Vzz holds 1.09 electrons, and the two across it 1.18 each on average. These counts move charge from anions to cations, so they compare only between sites with like neighbours, and to about 0.03 electron. In our tests an imbalance of under 0.2 electron followed the gradient poorly.", "At La, Rh1, Rh2 and Si, a coarser mesh of k-points may change the gradient by up to a quarter, or by 0.04 × 10²¹ V/m² where it is small."]}, "run_times": {"this_property": ["r²SCAN single point with electric field gradients (11 atoms, 1,377 k-points): 12 s on 16 vCPUs (AMD EPYC).", "r²SCAN single point with electric field gradients (11 atoms, 637 k-points): 21 s on 4 vCPUs (AMD EPYC).", "r²SCAN single point (11 atoms, 637 k-points): 30 s on 4 vCPUs (AMD EPYC).", "Together these used 6.6 vCPU-minutes."]}}